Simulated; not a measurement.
{"formula": "RhIrCu", "space_group": "P6_3mc", "property": "orbital make-up of the electronic states", "method": {"name": "r²SCAN, with Löwdin's projections of the states", "program": "our DFT code", "known_error": "In our tests on 61 crystals, our DFT code and VASP agreed within 0.05 eV on a centre and 1 point on a share nine times in ten, but another choice of orbitals often changes a share by 10 to 60% of itself, and typically moves a centre by 0.1 eV, or by 0.3 for an early metal's d and 0.7 for a metal's p."}, "notes": ["Our DFT code projects the states on free atoms' orbitals, made orthogonal by Löwdin's method, and our own script averages over energy, so counts and shares are approximate.", "A shell's centre is the mean energy of the middle 80% of its filled states, over all its element's atoms, and its marks are the means around their 10% and 90% points. Its count includes its share of the bonds, so a formally empty shell has one too.", "Energies are from the Fermi level, and states are counted down to −12 eV. A shell may have gaps between its marks, so its centre is a mean and needn't be a level. Weight in a distant band can pull a mark far out, and the centre too.", "Densities of states are of both spins, and are converged to about 5%, except beside narrow peaks and in dips. Those at the Fermi level are averaged over about 0.1 eV, so beside a steep edge they take in its tail.", "The rest of the states lies in shells that aren't named, such as most elements' outer s, or in no orbital, as between the atoms. Most metals' empty p shells aren't projected on, so their neighbours' counts and shares take in part of that weight.", "These states are calculated without spin–orbit coupling, which would split Ir 5d."], "values": {"filled_shells": {"Rh 4d": {"electrons_per_atom": 8.2, "centre_eV": -3.07, "lower_mark_eV": -5.7, "upper_mark_eV": -0.6}, "Ir 5d": {"electrons_per_atom": 7.9, "centre_eV": -3.7, "lower_mark_eV": -6.4, "upper_mark_eV": -0.7}, "Cu 3d": {"electrons_per_atom": 9.7, "centre_eV": -2.8, "lower_mark_eV": -4.4, "upper_mark_eV": -1.4}}, "states_at_the_fermi_level_per_eV_per_atom": 0.83, "mean_states_per_eV_per_atom_in_ranges_from_the_fermi_level": {"−1.5 to 0 eV": 1.07, "−0.3 to 0 eV": 0.93, "0 to 0.3 eV": 1.07, "0 to 1.5 eV": 0.71}, "shares_at_the_fermi_level_percent": {"Rh 4d": 44, "Ir 5d": 37, "Cu 3d": 10, "the rest": 9}, "states_at_the_fermi_level_per_eV_per_atom_of_its_element": {"Rh 4d": 1.1, "Ir 5d": 0.91, "Cu 3d": 0.24}}, "structure": {"cell": {"a": 2.679, "c": 12.877}, "sites": [["Rh", "2b", "1/3", "2/3", 0], ["Ir", "2a", 0, 0, 0.1694], ["Cu", "2b", "1/3", "2/3", 0.3357]], "relaxed_in": "r²SCAN", "starting_structure": "a calculated one from the Alexandria database"}, "ground_state": {"method": "r²SCAN", "program": "our DFT code", "energy_above_hull_meV_per_atom": 81, "magnetic_order": "none"}, "notes_on_the_results": {"notes": ["Within 1.5 eV of the Fermi level the density of states, per eV and atom and averaged over about 0.1 eV, is highest (1.51) at −1.00 eV. Within 1.5 eV of the Fermi level it is lowest (0.29) at +1.25 eV."]}, "run_times": {"this_property": ["Our DFT code, r²SCAN single point with density of states (6 atoms, 675 k-points, 3,920-point k-mesh for the density of states): 60 s on 4 vCPUs (Intel Xeon)."]}}